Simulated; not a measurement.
{"formula": "MgAu5Ge", "space_group": "P4/mmm", "property": "electric field gradients and quadrupole couplings", "method": {"name": "r²SCAN", "program": "dft", "known_error": "These runs use's own PAW data, which differ from the ground state's."}, "notes": ["The gradients are for atoms at rest. Vzz is the tensor's principal value of largest size. A coupling is the size of eQVzz/h, for the isotope's tabulated quadrupole moment Q (Stone, IAEA, INDC(NDS)-0833, 2021). A site's number counts its element's sites in the structure's order.", "Spin–orbit coupling is left out, which can move the gradients at and beside Au. In our tests it moved some heavy elements' by next to nothing, and Bi's in Bi₂Se₃ by over half."], "caution": "Some of these results are doubtful; see the notes after them.", "values": {"sites": {"Mg": {"Vzz_1e21_V_per_m2": -0.13, "asymmetry": 0.0, "isotope": "25Mg", "quadrupole_coupling_size_MHz": 0.615, "highest_NQR_line_MHz": 0.184}, "Au1": {"Vzz_1e21_V_per_m2": -3.16, "asymmetry": 0.0, "Vzz_axis": "along c", "isotope": "197Au", "quadrupole_coupling_size_MHz": 41.8, "highest_NQR_line_MHz": 20.9}, "Au2": {"Vzz_1e21_V_per_m2": -8.16, "asymmetry": 0.04, "Vzz_axis": "at right angles to c", "isotope": "197Au", "quadrupole_coupling_size_MHz": 108, "highest_NQR_line_MHz": 54.0}, "Ge": {"Vzz_1e21_V_per_m2": 5.68, "asymmetry": 0.0, "isotope": "73Ge", "quadrupole_coupling_size_MHz": 26.9, "highest_NQR_line_MHz": 4.49}}}, "structure": {"cell": {"a": 4.216, "c": 7.163}, "sites": [["Mg", "1a", 0, 0, 0], ["Au", "1c", 0.5, 0.5, 0], ["Au", "4i", 0, 0.5, 0.2753], ["Ge", "1d", 0.5, 0.5, 0.5]], "relaxed_in": "r²SCAN", "starting_structure": "a calculated one, made by putting other elements into a structure from the Materials Project or the Crystallography Open Database and relaxing it with the learned potential PET-OMat"}, "ground_state": {"method": "r²SCAN", "program": "dft", "energy_above_hull_meV_per_atom": 62, "magnetic_order": "none"}, "notes_on_the_results": {"notes": ["By Löwdin's projections in the DFT code, Au1's d orbitals hold 9.76 electrons, and dxy + dx²−y² − (dxz + dyz)/2 − dz² is +0.03, with z along the axis of Vzz; Au2's d orbitals hold 9.72 electrons, and dxy + dx²−y² − (dxz + dyz)/2 − dz² is +0.07, with z along the axis of Vzz. These counts move charge from anions to cations, so they compare only between sites with like neighbours, and to about 0.03 electron. A positive imbalance makes Vzz more positive, but uneven p orbitals, which aren't counted, often outweigh it.", "The gradient at Au1 and Au2 is less sure than the known error says. Those of linear gold(I) were 11 to 38% too small, and those of square-planar gold(III) up to 1.9 mm/s off, most of all where the measured one is near zero.", "At Mg and Ge, a coarser mesh of k-points may change the gradient by up to a quarter, or by 0.04 × 10²¹ V/m² where it is small."]}, "run_times": {"this_property": ["r²SCAN single point with electric field gradients (7 atoms, 3,150 k-points): 5.2 min on 4 vCPUs (Intel Xeon).", "r²SCAN single point with electric field gradients on a coarser k-mesh as a check (7 atoms, 1,452 k-points): 42 s on 4 vCPUs (Intel Xeon).", "r²SCAN single point (7 atoms, 720 k-points): 26 s on 4 vCPUs (AMD EPYC).", "Together these used 25 vCPU-minutes."]}}